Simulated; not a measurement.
{"material": "amorphous SiO₂/largely crystalline HfO₂ with an oxide layer of 75% Ce and 25% Sr", "family": "dipole layers between amorphous silica and largely crystalline hafnia", "design": {"dopant": "Sr", "codopant": "Ce", "share": 75}, "added_cations_1e14_per_cm2": {"Ce": 5.44, "Sr": 1.81}, "method": "Learned potentials made this structure. NEP89 quenched the two films, and PET-MAD relaxed them, and then, with every mass set to 25 u, melted the middle of the stack at 5000 K, held it at 3200 K for 4.5 ps, cooled it to 1400 K in 9 ps and then to 100 K, and relaxed it. r²SCAN at 500 eV (PAW, Γ point, dipole correction) then relaxed it for up to 12 steps, towards 0.12 eV/Å. Atoms tagged 0 stayed where the potentials put them, and those tagged 2 moved as one body. The undoped stacks' and crystalline oxides' values were calculated beforehand in the DFT code, with the same PAW files. A threshold shift is the vacuum step of a blank, which is the same stack with a layer of HfO₂, less this stack's.", "check_against_measurements": "This method missed its check: for six elements, differences between mean shifts were 0.32 V off, where 0.25 was allowed and predicting no change gives 0.44. That supports a large change's direction, and not its size. The other quantities are unchecked. No measured shift was compared for Ce. Measured with Sr alone, in other stacks: the most negative of five caps of unknown dose (Kirsch et al., Applied Physics Letters, 2008), whose shifts were 0.25 to 0.6 V in size (Sivasubramani et al., VLSI Symposium 2007).", "limits": "There is no silicon channel, gate metal or fixed charge, and the layer was put at the interface by hand. The potentials have no explicit long-range electrostatics. PET-MAD's energies favour large dipoles more than r²SCAN's do, so it probably exaggerates differences between layers. The slab's free faces can set its gap. The melt's height is fixed by an assumed volume for each oxide, which the added thickness mostly repeats.", "note": "This is one small glass. Its step scatters from glass to glass by 0.6 to 1.2 V, depending on the layer, so only the mean of many is a prediction. A state's shares are as the DFT code divides it among the atoms, and another division would give other shares.", "zero_of_the_shifts": "The blank only adds HfO₂ to HfO₂, which should shift nothing, yet its vacuum step lies 0.26 ± 0.05 V from that of the stack with no layer, for an unknown cause. So the zero of these shifts is unsure by about that much, and those from the blank were mostly more negative than the measured ones.", "threshold_shift_of_all_cells_V": {"mean": -0.599, "standard_error": 0.063, "cells": 122, "mean_from_the_stack_with_no_layer": -0.347}, "r2SCAN": {"vacuum_step_hafnia_less_silica_eV": -0.039, "slab_gap_eV": 0.758, "highest_filled_state_shares": {"O": 0.96, "Si": 0.0, "Hf": 0.04, "Ce": 0.0, "Sr": 0.0}, "lowest_empty_state_shares": {"O": 0.04, "Si": 0.0, "Hf": 0.0, "Ce": 0.96, "Sr": 0.0}, "threshold_shift_V": -1.379, "largest_force_left_eV_per_angstrom": 0.106, "dopants": {"Ce": {"effective_coordination_number": 5.44, "oxygen_bond_angstrom": 2.255, "share_of_its_oxygens_on_Si": 0.65, "share_of_its_oxygens_on_Hf": 0.35}, "Sr": {"effective_coordination_number": 6.12, "oxygen_bond_angstrom": 2.595, "share_of_its_oxygens_on_Si": 0.67, "share_of_its_oxygens_on_Hf": 0.5}}, "Si_O_Si_bridges": 35, "oxygens_on_one_Si": 26, "O_O_bonds": 0}, "structure_from_the_learned_potentials": {"cell_angstrom": [10.5, 10.5, 30.0], "elements": "O O O O O O Si O O O O O Si Si O O Si O O Si O O Si Si O O O Si O Si Si O O O O O Si O O O Si O O Si Si Si O Si Si Si Si Si O O Si Si O O O O O Si O O Si O O O O O O O Hf O Hf Hf O Hf Hf Hf O Hf O O O O O O O Hf Hf O Hf Hf O O O O Hf O O O Hf O O O O Hf O O O O O Hf O O O Hf Hf Hf O Hf O O O Hf Hf O O O O O O O O O O Hf Hf O O O Hf O Ce Ce O O Ce Ce O O O O O O O Ce O Sr O Ce O O Sr O", "tags": "1101110100001111010000111111010101100110101000101111100111111001100000012111212122221221212121112122112121121112211121111222212211221222212111221111111111111111111111", "positions_angstrom": [[3.234, 10.025, 13.426], [6.342, 10.083, 12.356], [5.738, 10.232, 6.562], [5.837, 7.568, 16.483], [0.553, 3.274, 11.31], [6.62, 1.248, 14.308], [6.43, 6.566, 7.79], [4.474, 5.28, 11.054], [1.25, 0.537, 7.675], [0.655, 1.933, 5.555], [3.642, 8.702, 7.0], [6.142, 5.999, 9.312], [7.614, 5.248, 14.214], [4.991, 6.638, 10.359], [10.047, 1.348, 9.379], [5.958, 2.265, 16.429], [0.728, 7.141, 8.191], [2.299, 1.925, 9.655], [9.621, 7.134, 5.645], [8.644, 1.46, 8.529], [10.139, 5.967, 7.949], [3.02, 0.403, 5.882], [5.14, 7.004, 15.083], [2.432, 10.249, 14.825], [3.186, 1.058, 15.431], [3.734, 0.021, 10.913], [8.837, 0.203, 13.304], [6.458, 6.29, 17.369], [0.461, 9.756, 5.45], [7.335, 0.75, 12.915], [0.999, 1.764, 8.712], [5.223, 8.274, 14.026], [2.16, 6.698, 7.539], [0.876, 7.451, 9.754], [4.776, 0.79, 18.485], [4.944, 6.432, 7.076], [1.363, 0.512, 6.059], [7.572, 2.457, 9.223], [9.963, 1.089, 18.721], [7.773, 0.113, 8.303], [3.809, 1.18, 9.809], [8.379, 9.39, 6.133], [7.442, 3.734, 14.883], [7.14, 9.61, 7.19], [4.124, 10.233, 6.94], [3.674, 7.267, 7.711], [7.873, 5.826, 16.809], [10.28, 2.947, 6.54], [1.302, 7.321, 11.309], [2.661, 9.888, 11.932], [6.208, 8.495, 12.712], [6.158, 2.725, 14.897], [7.707, 8.081, 13.136], [0.056, 8.493, 7.596], [9.87, 8.713, 6.143], [1.886, 8.455, 17.03], [9.19, 8.479, 16.242], [1.64, 5.74, 11.516], [6.192, 5.953, 14.467], [1.25, 0.154, 11.732], [2.522, 8.298, 11.638], [9.252, 5.818, 6.592], [8.962, 2.128, 7.078], [7.51, 2.038, 11.968], [0.262, 3.843, 15.09], [9.746, 4.379, 5.949], [3.961, 7.389, 9.306], [6.796, 8.162, 7.853], [7.65, 5.815, 6.998], [4.055, 0.388, 8.433], [0.745, 3.134, 7.855], [4.633, 2.467, 10.304], [5.141, 6.558, 23.02], [9.113, 4.064, 19.9], [6.76, 0.345, 19.563], [10.38, 5.768, 19.973], [5.14, 2.674, 24.494], [6.989, 7.796, 20.425], [3.39, 3.97, 24.124], [3.522, 0.684, 20.138], [1.641, 2.675, 24.496], [6.892, 9.221, 24.121], [10.391, 0.191, 22.735], [6.89, 2.72, 22.539], [5.663, 9.21, 19.851], [5.143, 7.926, 24.491], [5.14, 10.366, 24.546], [0.825, 2.301, 15.095], [3.389, 2.719, 22.539], [9.769, 6.385, 16.814], [3.391, 9.22, 24.121], [8.46, 1.66, 20.93], [6.888, 3.97, 24.124], [10.4, 2.249, 20.295], [5.354, 4.058, 20.414], [9.667, 7.372, 18.611], [3.391, 0.192, 22.732], [0.888, 9.468, 17.73], [8.639, 6.556, 23.022], [10.394, 7.971, 22.535], [1.752, 6.516, 20.834], [6.684, 6.719, 18.866], [10.391, 9.218, 24.123], [5.08, 6.839, 20.962], [3.392, 5.443, 22.734], [7.619, 4.932, 12.593], [5.287, 1.183, 20.975], [1.64, 6.556, 23.019], [1.101, 4.02, 20.436], [2.838, 9.362, 20.047], [7.613, 0.008, 17.692], [8.641, 7.925, 24.492], [8.64, 10.367, 24.551], [7.255, 3.485, 20.64], [1.578, 1.268, 20.915], [2.885, 7.584, 18.004], [10.392, 2.718, 22.542], [2.959, 2.97, 14.968], [9.402, 9.512, 18.199], [3.105, 4.272, 20.635], [3.211, 2.641, 19.53], [5.142, 1.307, 23.021], [3.392, 7.97, 22.537], [1.64, 5.116, 24.547], [5.14, 5.116, 24.548], [2.566, 5.645, 17.025], [1.64, 1.306, 23.023], [8.642, 2.676, 24.496], [0.724, 5.488, 18.099], [6.944, 2.46, 18.993], [8.637, 5.116, 24.55], [6.889, 5.442, 22.734], [1.143, 7.229, 16.201], [6.894, 7.971, 22.536], [1.64, 7.925, 24.49], [6.893, 0.194, 22.733], [1.642, 10.366, 24.549], [3.386, 7.533, 20.084], [10.39, 3.97, 24.125], [1.647, 4.702, 15.095], [8.65, 6.527, 20.938], [8.253, 9.39, 19.939], [8.643, 1.308, 23.024], [10.388, 5.443, 22.736], [0.251, 1.642, 12.873], [2.721, 3.825, 11.269], [5.455, 5.046, 17.245], [3.729, 6.382, 15.467], [9.773, 5.14, 11.925], [4.897, 3.2, 18.192], [3.372, 5.369, 19.029], [9.867, 4.258, 16.327], [2.905, 9.173, 15.964], [3.158, 3.683, 16.846], [2.455, 2.659, 12.96], [9.012, 6.11, 14.469], [0.005, 7.517, 12.268], [6.82, 3.672, 10.712], [9.986, 3.742, 13.646], [5.414, 10.225, 16.361], [4.82, 3.285, 14.227], [9.539, 8.557, 14.12], [5.626, 7.688, 11.413], [8.682, 4.655, 10.311], [8.498, 2.401, 17.115], [0.855, 10.137, 14.473]]}, "structure_after_r2SCAN": {"cell_angstrom": [10.5, 10.5, 30.0], "elements": "O O O O O O Si O O O O O Si Si O O Si O O Si O O Si Si O O O Si O Si Si O O O O O Si O O O Si O O Si Si Si O Si Si Si Si Si O O Si Si O O O O O Si O O Si O O O O O O O Hf O Hf Hf O Hf Hf Hf O Hf O O O O O O O Hf Hf O Hf Hf O O O O Hf O O O Hf O O O O Hf O O O O O Hf O O O Hf Hf Hf O Hf O O O Hf Hf O O O O O O O O O O Hf Hf O O O Hf O Ce Ce O O Ce Ce O O O O O O O Ce O Sr O Ce O O Sr O", "tags": "1101110100001111010000111111010101100110101000101111100111111001100000012111212122221221212121112122112121121112211121111222212211221222212111221111111111111111111111", "positions_angstrom": [[3.136, 9.976, 13.441], [6.266, 9.983, 12.355], [5.738, 10.232, 6.562], [5.723, 7.432, 16.451], [0.528, 3.246, 11.329], [6.542, 1.138, 14.304], [6.43, 6.566, 7.79], [4.423, 5.21, 10.987], [1.25, 0.537, 7.675], [0.655, 1.933, 5.555], [3.642, 8.702, 7.0], [6.142, 5.999, 9.312], [7.491, 5.129, 14.226], [4.96, 6.588, 10.342], [10.047, 1.346, 9.373], [5.857, 2.12, 16.453], [0.728, 7.141, 8.191], [2.284, 1.906, 9.668], [9.621, 7.134, 5.645], [8.644, 1.46, 8.529], [10.139, 5.967, 7.949], [3.02, 0.403, 5.882], [5.002, 6.878, 15.064], [2.319, 10.13, 14.845], [3.036, 0.937, 15.491], [3.669, -0.023, 10.922], [8.764, 0.111, 13.284], [6.309, 6.149, 17.358], [0.461, 9.756, 5.45], [7.257, 0.654, 12.912], [0.999, 1.764, 8.712], [5.112, 8.164, 14.015], [2.16, 6.698, 7.539], [0.852, 7.437, 9.759], [4.625, 0.628, 18.519], [4.944, 6.432, 7.076], [1.363, 0.512, 6.059], [7.575, 2.452, 9.222], [9.809, 0.928, 18.773], [7.773, 0.113, 8.303], [3.785, 1.14, 9.827], [8.379, 9.39, 6.133], [7.32, 3.619, 14.886], [7.14, 9.61, 7.19], [4.124, 10.233, 6.94], [3.674, 7.267, 7.711], [7.728, 5.674, 16.79], [10.28, 2.947, 6.54], [1.256, 7.265, 11.316], [2.594, 9.829, 11.936], [6.129, 8.402, 12.735], [6.052, 2.588, 14.929], [7.626, 7.98, 13.148], [0.056, 8.493, 7.596], [9.87, 8.713, 6.143], [1.731, 8.311, 17.032], [9.048, 8.343, 16.228], [1.606, 5.687, 11.499], [6.056, 5.83, 14.425], [1.169, 0.06, 11.703], [2.481, 8.233, 11.657], [9.252, 5.818, 6.592], [8.962, 2.128, 7.078], [7.42, 1.929, 11.944], [0.137, 3.709, 15.075], [9.746, 4.379, 5.949], [3.961, 7.389, 9.306], [6.796, 8.162, 7.853], [7.65, 5.815, 6.998], [4.055, 0.388, 8.433], [0.745, 3.134, 7.855], [4.611, 2.418, 10.339], [4.962, 6.362, 23.05], [8.946, 3.879, 19.887], [6.601, 0.184, 19.638], [10.216, 5.592, 20.016], [4.961, 2.478, 24.524], [6.813, 7.619, 20.46], [3.212, 3.774, 24.154], [3.352, 0.526, 20.17], [1.462, 2.479, 24.526], [6.713, 9.025, 24.151], [10.212, -0.005, 22.765], [6.712, 2.524, 22.569], [5.499, 9.058, 19.927], [4.964, 7.73, 24.522], [4.962, 10.17, 24.576], [0.696, 2.166, 15.077], [3.21, 2.523, 22.569], [9.638, 6.24, 16.857], [3.212, 9.025, 24.151], [8.275, 1.48, 20.957], [6.71, 3.774, 24.154], [10.239, 2.083, 20.358], [5.19, 3.889, 20.432], [9.508, 7.22, 18.634], [3.212, -0.004, 22.762], [0.714, 9.326, 17.694], [8.46, 6.36, 23.052], [10.215, 7.775, 22.565], [1.578, 6.338, 20.858], [6.534, 6.634, 18.835], [10.212, 9.022, 24.153], [4.915, 6.654, 20.982], [3.213, 5.247, 22.764], [7.518, 4.809, 12.599], [5.119, 1.024, 20.999], [1.462, 6.36, 23.049], [0.929, 3.846, 20.466], [2.655, 9.208, 20.052], [7.478, -0.145, 17.733], [8.462, 7.729, 24.522], [8.462, 10.171, 24.581], [7.089, 3.322, 20.694], [1.408, 1.092, 20.943], [2.724, 7.447, 18.021], [10.213, 2.522, 22.572], [2.847, 2.844, 15.004], [9.24, 9.382, 18.268], [2.94, 4.11, 20.674], [3.045, 2.486, 19.556], [4.963, 1.111, 23.051], [3.213, 7.774, 22.567], [1.462, 4.92, 24.577], [4.962, 4.92, 24.578], [2.453, 5.508, 17.072], [1.462, 1.11, 23.053], [8.463, 2.48, 24.526], [0.584, 5.342, 18.115], [6.777, 2.299, 19.043], [8.458, 4.92, 24.58], [6.71, 5.246, 22.764], [0.988, 7.083, 16.198], [6.716, 7.775, 22.566], [1.462, 7.729, 24.52], [6.714, -0.002, 22.763], [1.463, 10.17, 24.579], [3.217, 7.386, 20.139], [10.211, 3.774, 24.155], [1.522, 4.56, 15.029], [8.462, 6.318, 20.951], [8.091, 9.229, 19.988], [8.464, 1.112, 23.054], [10.21, 5.247, 22.766], [0.167, 1.533, 12.87], [2.656, 3.765, 11.339], [5.281, 4.925, 17.259], [3.59, 6.26, 15.451], [9.696, 5.096, 11.983], [4.751, 3.036, 18.252], [3.205, 5.208, 19.058], [9.75, 4.122, 16.312], [2.756, 9.015, 15.951], [3.016, 3.548, 16.855], [2.355, 2.508, 12.963], [8.901, 5.985, 14.451], [-0.042, 7.424, 12.28], [6.754, 3.615, 10.734], [9.85, 3.594, 13.632], [5.301, 10.085, 16.431], [4.704, 3.129, 14.245], [9.454, 8.444, 14.162], [5.571, 7.607, 11.423], [8.627, 4.651, 10.354], [8.37, 2.308, 17.228], [0.748, 10.024, 14.448]]}, "run_times": ["melt and quench of 2 cells with the learned potential PET-MAD, 64 runs (166 atoms): 2,033 to 5,588 s each on 4 vCPUs (AMD EPYC, Intel Xeon).", "r²SCAN relaxation, 128 runs (166 atoms): 487 to 14,001 s each on 16 vCPUs (AMD EPYC, Intel Xeon).", "HSE06 single point, 4 runs (166 atoms): 531 to 1,068 s each on 16 vCPUs (AMD EPYC, Intel Xeon)."]}